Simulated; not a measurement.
{"formula": "Al2GeCl8", "space_group": "C2/m", "property": "lattice thermal conductivity", "of": {"temperature_K": 300}, "method": {"name": "the phonons' Boltzmann equation with three-phonon, four-phonon and isotope scattering, and wave-like tunnelling between branches, on forces from r²SCAN+rVV10", "program": "The DFT code, phono3py 4.13 and FourPhonon 1.3, with our own scripts for the force constants", "known_error": "In our tests near 300 K, some in PBEsol, crystals that were too anharmonic for this method or had imaginary modes came out at 0.3 to 4 times the measured value."}, "notes": ["The crystal is taken as perfectly ordered, and any mixing of its elements on one kind of site, as in a solid solution, would usually lower the conductivity, and greatly if their masses differ widely.", "An element's sites are numbered in the order in which the structure lists them.", "Wavevectors q are in the reciprocal axes of the conventional cell.", "The remaining notes are on the crystal's structure and ground state.", "The gap of a halide in r²SCAN+rVV10 is typically 25 to 35% too narrow, by our tests."], "caution": "Some of these results are doubtful; see the notes after them.", "structure": {"cell": {"a": 12.775, "b": 7.623, "c": 6.117, "beta": 96.39}, "sites": [["Al", "4i", 0.1859, 0, 0.6377], ["Ge", "2a", 0, 0, 0], ["Cl", "4i", 0.1766, 0, 0.2816], ["Cl", "4i", 0.3459, 0, 0.7596], ["Cl", "8j", 0.0981, 0.2209, 0.7489]], "relaxed_in": "r²SCAN+rVV10", "starting_structure": "a calculated one from the Open Quantum Materials Database"}, "values": {"conductivity_W_per_m_K": null}, "ground_state": {"method": "r²SCAN+rVV10", "program": "dft", "energy_above_hull_meV_per_atom": 46, "magnetic_order": "none"}, "notes_on_the_results": {"notes": ["The conductivity isn't settled, since at 300 K the calculated widths of its phonons are on average 18.1% of their frequencies, counting none as over 100%, and we trust this perturbation theory only up to 8%. Without four-phonon scattering, whose calculated rates are unsure once they are so high, the mean width would be 10.3%. The fitted force constants give no imaginary phonon.", "Much of the heat would pass by tunnelling between modes, which this method overestimates in a crystal of weakly bound layers, chains or molecules. The solution itself came to 0.43 W/(m K), as a mean over directions. That and the figures below may be far off, and count as no values. In our tests, crystals that were too anharmonic mostly came out at 0.4 to 0.9 times their measured conductivities, but CuI at 4 times. The force constants were fitted to the forces in 128 randomly displaced supercells, with Born charges found by perturbation theory with r²SCAN.", "By direction, the solution came to 0.44 W/(m K) along a, 0.28 along b and 0.60 along c, and its principal values are 0.28, 0.37 and 0.65. The lowest lies along b. The lowest isn't settled, since much of it is tunnelling between modes, which this method overestimates across weakly bound layers or chains. The middle principal value, 0.37, may be too high, since 65% of it is tunnelling between modes, which this method overestimates across weakly bound chains or molecules.", "The heat capacity is 1.39 MJ/(m³ K). In displacements as large as classical thermal motion's, the cubic forces are 20% of the harmonic ones. The strongest bonds set that figure, which says little of a loosely held atom. Over all the modes, most of which carry little heat, the phonons' widths are on average 18.1% of their frequencies, and would be 10.3% without four-phonon scattering. Four-phonon collisions make 31% of the scattering of those that carry the heat.", "Half of the heat is carried by phonons below 38 cm⁻¹, and nine tenths below 213, in a spectrum that reaches 574 and whose widest gap runs from 234 to 336. Half is carried by free paths of over 1.1 nm, in modes that hold 2.1% of the heat capacity. Half is carried by phonons that are faster than 1.6 km/s, and half by those that live longer than 0.65 ps. These medians follow whichever modes still carry the heat, so more scattering can raise them.", "By frequency, in steps of 50 cm⁻¹ from zero, the shares of the heat are 56, 8, 7, 15, 6, 0, 0, 0, 0 and 6%, with 2% above 500. By branch, counted from the lowest at each wavevector, the first 6 carry 8, 26, 17, 5, 1 and 1%, and the other 27 together 42%.", "These are the 8 modes with the largest shares of the heat on this mesh of 810 wavevectors, each with its number of equivalent wavevectors, its frequency, speed and lifetime, and their joint share: branch 2 at q = (1/5, 0, 0), ×2, 8 cm⁻¹, 2.3 km/s, 15 ps, 3.1%; branch 3 at q = (0, 0, 1/9), ×2, 22 cm⁻¹, 3.4 km/s, 4.5 ps, 2.5%; branch 2 at q = (0, 0, 1/9), ×2, 11 cm⁻¹, 2.1 km/s, 11 ps, 2.3%; branch 3 at q = (0, 1/9, 1/9), ×4, 23 cm⁻¹, 3.2 km/s, 3.1 ps, 2.3%; branch 3 at q = (1/5, 0, 0), ×2, 14 cm⁻¹, 3.0 km/s, 5.2 ps, 1.8%; branch 2 at q = (1/5, 1/9, 0), ×4, 11 cm⁻¹, 1.9 km/s, 6.8 ps, 1.6%; branch 3 at q = (0, 1/9, 0), ×2, 11 cm⁻¹, 2.1 km/s, 8.3 ps, 1.4%; branch 2 at q = (0, 1/9, 0), ×2, 8 cm⁻¹, 1.7 km/s, 14 ps, 1.3%. The modes nearest Γ also stand for the longer waves that the mesh misses, so their shares, and those of the lowest frequencies, depend on the mesh. The four-phonon rates are sampled at random, so the lifetime and share of a mode that is scattered mostly that way can be far off.", "It would be 20% higher without four-phonon scattering, the same with one isotope of each element, and the same by relaxation times. Tunnelling between modes gives 64% of it, or 0.28 W/(m K), which is left out of the shares of the heat above. Our own correction for the longest sound waves, which phono3py's mesh samples poorly, gives 4% of the conductivity. In grains of 100 nm, whose walls scatter every phonon, it is 0.42 W/(m K), or 98% as much. That includes 0.28 W/(m K) of tunnelling, which was calculated again with the walls' scattering added to the modes' widths. Of the heat in those grains, tunnelling aside, half is carried below 41 cm⁻¹ and nine tenths below 216, and the lowest three branches carry 49%. Tunnelling isn't calculated again for the mean values without four-phonon scattering and with one isotope of each element, but is held at 0.28 W/(m K).", "By the fitted force constants, the lowest optical mode at Γ is 42 cm⁻¹, with 70% of its kinetic energy on Cl (39% on Cl3 and 17% on Cl2) and 29% on Ge; and the lowest mode of the waves that double the cell, at q = (1/2, 1/2, 0), is 13 cm⁻¹, with 60% of its kinetic energy on Cl (44% on Cl3 and 10% on Cl1) and 30% on Ge. Under 40 cm⁻¹ the fit can be off by tens of cm⁻¹, and can hide a weak instability. A mode can be low because its atoms are heavy, so these shares needn't show which atom is held most loosely.", "At 300 K its phonons are strongly damped. Heat then also shifts their frequencies, which is left out, and can change the value by a third or more.", "Its harmonic spectrum, by frozen waves, leaves it unsettled whether any mode is imaginary. The lowest came out at 8i cm⁻¹ at q = (0, 0, 1/2).", "The remaining notes are on the crystal's structure and ground state.", "The crystal's relaxation moved far from the starting structure."]}, "run_times": {"this_property": ["Drawing of randomly displaced supercells: 2 s on 4 vCPUs (AMD EPYC).", "r²SCAN+rVV10 single point, 112 runs: from 3 s (33 atoms, 2×2×2 k-mesh) to 21 s (55 atoms, 2 k-points) on 16 vCPUs, summing to 16 min.", "r²SCAN+rVV10 single point, 20 runs: from 7 s (33 atoms, 2 k-points) to 26 s (44 atoms, 2 k-points) on 4 vCPUs (Intel Xeon), summing to 6.1 min.", "r²SCAN DFPT permittivity and Born charges with their ground state (11 atoms, 30 k-points, further k-points of its own for the field's response): 10 s on 16 vCPUs (Intel Xeon).", "phono3py and FourPhonon, phonon Boltzmann transport with three-phonon scattering and randomly sampled four-phonon processes, after a fit of force constants to given forces (11 atoms, 810 three-phonon q-points): 4.7 min on 16 vCPUs (AMD EPYC).", "Together these used 6.1 vCPU-hours."]}}